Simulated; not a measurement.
{"formula": "CsNaCoI4", "space_group": "P2_1/m", "property": "Bader charges", "method": {"name": "r²SCAN+U+rVV10 (U = 2.3 eV on Co), with Bader's analysis of the density", "program": "our DFT code", "known_error": "In our tests on over 100 crystals, our DFT code's and VASP's mean charges of an element differed by 0.01 e in the median, and by about 0.3 e at most, in perchlorates, where our DFT code's match a calculation with all the electrons."}, "notes": ["A Bader charge is not an oxidation state: in a salt it's usually smaller, and in an alloy it also counts how the atoms share the space.", "Our own script averages the atoms' charges, and gives any maximum of the density on a bond between two like atoms of a non-metal or metalloid to those atoms.", "The values leave out spin–orbit coupling.", "The remaining notes are on the crystal's structure and ground state.", "In our tests on five chlorides and bromides, the gap in r²SCAN with a U was up to 1.5 eV too narrow.", "With spin–orbit coupling a gap in r²SCAN+U+rVV10 is usually too narrow, so it needn't be nearer the real one than the gap without.", "r²SCAN+U+rVV10 can choose the wrong magnetic order, or give one to a crystal that really has none."], "caution": "The crystal's structure or ground state is in some doubt; see the notes after the results.", "values": {"mean_charges_e": {"Cs": 0.83, "Na": 0.88, "Co": 0.87, "I": -0.65}, "mean_basin_volumes_Å3": {"Cs": 40.6, "Na": 11.2, "Co": 14.9, "I": 53.2}}, "structure": {"cell": {"a": 7.282, "b": 8.051, "c": 10.192, "beta": 109.36}, "sites": [["Cs", "2e", 0.2387, 0.25, 0.0614], ["Na", "2e", 0.2222, 0.25, 0.5545], ["Co", "2e", 0.7974, 0.25, 0.6805], ["I", "2e", 0.5545, 0.25, 0.4296], ["I", "2e", 0.6225, 0.25, 0.867], ["I", "4f", 0.0307, -0.005, 0.7185]], "relaxed_in": "r²SCAN+U+rVV10 (U = 2.3 eV on Co)", "starting_structure": "a calculated one from the Alexandria database"}, "ground_state": {"method": "r²SCAN+U+rVV10", "program": "our DFT code", "energy_above_hull_meV_per_atom": 20, "magnetic_order": "antiferromagnetic"}, "notes_on_the_results": {"notes": ["The remaining notes are on the crystal's structure and ground state.", "The ground state's band edges weren't searched for again with spin–orbit coupling, so its gap with that may be too wide."]}, "run_times": {"this_property": ["Our DFT code, r²SCAN+U+rVV10 single point with Bader charges (28 atoms, 36 k-points, spin-polarised): 4.0 min on 16 vCPUs (Intel Xeon)."]}}